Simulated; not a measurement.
{"step": "CCCHO* → CHCC* + O*", "face": "Rh(211)", "about": "Part of a network of reactions for the thermal atomic layer deposition of Rh on itself. The slab was cut from the crystal at rev-vdW-DF2's lattice (a = 3.811 Å), and is 8.4 Å thick, with its lowest 50% of atoms held. It has (111) terraces three atoms wide, between (100) steps. In rev-vdW-DF2's tests of this slab with Cl, CO and an adatom, a finer k-mesh than the energies' moved an energy of adsorption by up to 0.02 eV (1.3%), a wider cell (where the site was the same) by 0.006 eV (0.4%), and more held layers by 0.03 eV (1.7%), where the percentages are of those energies' mean size. The clean slab has no moment in rev-vdW-DF2, but r²SCAN+rVV10 has a magnetic state that is 2 meV an atom lower, which isn't used.", "method": "Plane-wave PAW DFT in our DFT code. rev-vdW-DF2 made the structures and vibrations, from starts that learned potentials proposed, and r²SCAN+rVV10, optB88-vdW and RPBE are single points on those structures. optB88-vdW is close kin to rev-vdW-DF2, so their agreement shows little, and RPBE has no dispersion, so it binds large fragments too weakly. A star marks what is adsorbed. Each fragment is alone in its cell on a clean face, where a film that grows is crowded and rough. Energies are electronic, with no zero-point energy unless they say so. The slab is Rh72, with its lowest 36 atoms held, in a cell of 1.07 nm² by 22.5 Å, with a dipole correction. Its k-mesh is 2×2 shifted for structures and 3×3 for energies, which are extrapolated from a Gaussian smearing of 0.2 eV. Each energy had a search for lower electronic states. rev-vdW-DF2's also tested for a magnet, and the other methods have spin only where it found one. Wavenumbers are with the slab held still, so by the reduced mass the stretch of a bond to one of its atoms is too low, by up to about half where that atom is much the lighter. Reactants and products are each at their lowest found, and apart, from runs that aren't among those timed here. Atoms count as bonded within 1.22 times the sum of their covalent radii plus 0.1 Å, and hollows of different stacking aren't told apart.", "search": "The learned potential PET-MAD began 18 scans and 40 guesses with the bonds half made, and refined the lowest, which it also tried at 24 other places. Another learned potential climbed from 32 copies of the lowest tops. DFT tried 2 of the lowest paths, and a lower one may exist. Moves between sites and conformers are taken to be faster than the step. One calculator jumped between all these structures, which is the likely cause of any warning on its trajectory's energy.", "known_errors": ["Against 15 barriers of small molecules on Ru, Rh, Ir and NiAl, derived from measurements (three are those of functionals that match molecular beams, one of them RPBE), the mean absolute error was 0.41 eV (46% of the mean size) in rev-vdW-DF2, 0.50 (55%) in r²SCAN+rVV10, 0.35 (39%) in optB88-vdW and 0.16 (18%) in RPBE. On average rev-vdW-DF2 put the 7 from the gas 0.56 eV (77%) too low, the 5 splittings on the surface 0.29 eV (31%) too low and the 3 recombinations 0.28 eV (22%) too high. In rev-vdW-DF2, 29 differences between them of over 0.2 eV (0.87 on average) were 58% off, and 86% had the right sign. So rev-vdW-DF2 missed our pass mark (0.2 eV and 25%, with differences under 50% off and 85% right in sign). RPBE met it. Trends between faces are barely tested. No measured case had a halogen, a precursor or a large ligand, or was on Mo or a silicide.", "A random 162 steps were searched again on PET-MAD alone, about three times as hard and from another seed. In rev-vdW-DF2 its top was over 0.1 eV lower (about 14% of a typical barrier) in 24, and that much higher in 11. Only 10 of the lower ones were converged saddles that lead to the products, and those were at most 0.5 eV lower.", "As a test of the program alone, VASP made r²SCAN+rVV10 single points on the same structures for 1099 steps of smaller fragments without spin. Its barriers differed from our DFT code's by a mean 0.004 eV (0.6% of their mean size), and by at most 0.03."], "outcome": "The top is a saddle that was converged on DFT's forces, with a negative curvature along its mode. DFT relaxations from its two sides gave the structures before and after it. Those could stop at 0.05 eV/Å, so either may be a shelf and no true minimum.", "top_above_the_reactants_eV": {"rev-vdW-DF2": 1.02, "r²SCAN+rVV10": 1.09, "optB88-vdW": 1.05, "RPBE": 1.18, "range": "0.16 eV, 15% of their mean size (0.07 eV without RPBE)"}, "reaction_energy_eV": {"rev-vdW-DF2": -0.17, "r²SCAN+rVV10": -0.2, "optB88-vdW": -0.17, "RPBE": -0.29, "range": "0.12 eV, 58% of their mean size (0.03 eV without RPBE)", "signs": "agree"}, "rates": {"about": "By transition-state theory, at kT/h over the highest in free energy of the top and the two sides, with no tunnelling, diffusion or count of equivalent paths. Where two fragments meet, a constant is per site, and is to be multiplied by both coverages. The adsorbate's atoms vibrate harmonically on a rigid slab, with imaginary modes and those under 50 cm⁻¹ raised to that, which understates the entropy of what is loosely bound.", "°C": [200, 300, 400], "forward": {"rev-vdW-DF2_zero_point_change_to_the_top_eV": -0.08, "rev-vdW-DF2_prefactor_over_the_top_at_300_°C_per_s": "2.6e+12", "log10_rate_constant_per_s": {"rev-vdW-DF2": [2.3, 4.1, 5.4], "r²SCAN+rVV10": [1.6, 3.5, 4.9], "optB88-vdW": [2.0, 3.9, 5.2], "RPBE": [0.6, 2.7, 4.2], "range": [1.7, 1.4, 1.2], "range_without_RPBE": [0.7, 0.6, 0.5]}}, "backward": {"rev-vdW-DF2_zero_point_change_to_the_top_eV": -0.02, "rev-vdW-DF2_prefactor_over_the_top_at_300_°C_per_s": "3.1e+12", "log10_rate_constant_per_s": {"rev-vdW-DF2": [0.0, 2.2, 3.7], "r²SCAN+rVV10": [-1.0, 1.3, 3.0], "optB88-vdW": [-0.4, 1.9, 3.5], "RPBE": [-3.0, -0.3, 1.6], "range": [3.0, 2.5, 2.1], "range_without_RPBE": [1.0, 0.9, 0.7]}}}, "in_rev-vdW-DF2": {"apart": {"CCCHO*": "C to 4 Rh; C to 2 Rh; O to 1 Rh", "CHCC*": "C to 3 Rh; C to 2 Rh (×2)", "O*": "O to 2 Rh"}, "along_the_path": {"before": {"eV_against_the_top_on_the_structures_mesh": -0.85, "parting_C3–O5_Å": 1.27, "bonded": "C to 4 Rh; C to 2 Rh; O to 1 Rh"}, "top": {"eV_against_the_top_on_the_structures_mesh": 0.0, "parting_C3–O5_Å": 1.94, "bonded": "C to 4 Rh; C to 2 Rh; C to 1 Rh; O to 2 Rh"}, "after": {"eV_against_the_top_on_the_structures_mesh": -1.07, "parting_C3–O5_Å": 4.08, "bonded": "C to 4 Rh; C to 2 Rh (×2); O to 2 Rh"}}, "at_the_top": {"bonds_to_the_slab_Å": {"C1–Rh(s)": [2.09, 2.11, 2.12, 2.23], "C2–Rh(s)": [2.06, 2.15], "C3–Rh(s)": [2.05], "O5–Rh(s)": [1.99, 2.01]}, "own_bonds_Å": {"C1–C2": 1.42, "C2–C3": 1.43, "C3–H4": 1.1}, "bader_charge_e": -1.16, "bader_charges_e": {"C1": -0.35, "C2": -0.18, "C3": 0.01, "H4": 0.11, "O5": -0.74}, "work_function_eV": {"clean": 5.15, "with_it": 5.16}, "d_band_centre_of_the_bonded_atoms_when_clean_eV": -1.75, "largest_move_of_a_slab_atom_Å": 0.23, "wavenumbers_cm-1": "424i 234 270 331 359 368 404 449 473 610 841 916 970 1279 3036", "structure_Å": "C1 0.00 0.00 0.17; C2 1.31 0.45 0.48; C3 2.48 -0.24 0.91; H4 2.86 -0.26 1.94; O5 1.79 -2.04 1.04; Rh(s) -0.67 1.30 -1.35; Rh(s) 1.42 -0.41 -1.50; Rh(s) 0.02 -2.12 0.09; Rh(s) -2.04 -0.44 0.05; Rh(s) 1.77 2.15 -0.59; Rh(s) 3.84 0.33 -0.52; Rh(s) 2.18 -3.73 0.08"}}, "run_times": ["a search for a fragment's poses with the learned potential PET-MAD (77 atoms): 587 s on 16 vCPUs (AMD EPYC).", "a search for a step's saddles with the learned potential PET-MAD (77 atoms): 865 s on 16 vCPUs (AMD EPYC).", "rev-vdW-DF2 search for a saddle and its ends in our DFT code, with the learned potential PET-MAD choosing the steps (77 atoms): 1,815 s on 16 vCPUs (Intel Xeon).", "rev-vdW-DF2 relaxation of a slab in our DFT code (72 atoms): 34 s on 16 vCPUs (AMD EPYC).", "rev-vdW-DF2 single point on a slab in our DFT code, with a search for lower electronic states, 3 runs (72 to 77 atoms): 15 to 984 s each on 16 vCPUs (AMD EPYC, Intel Xeon).", "r²SCAN+rVV10 single point on a slab in our DFT code, with a search for lower electronic states, 2 runs (72 to 77 atoms): 139 s each on 16 vCPUs (AMD EPYC).", "optB88-vdW single point on a slab in our DFT code, with a search for lower electronic states, 2 runs (72 to 77 atoms): 33 to 65 s each on 16 vCPUs (AMD EPYC, Intel Xeon).", "RPBE single point on a slab in our DFT code, with a search for lower electronic states, 2 runs (72 to 77 atoms): 38 to 58 s each on 16 vCPUs (AMD EPYC).", "searches for saddles and their ends with a learned potential, and not DFT (77 atoms): 22 s on one shared H100.", "rev-vdW-DF2 force constants of an adsorbate by finite differences in our DFT code (77 atoms): 625 s on 16 vCPUs (Intel Xeon)."]}